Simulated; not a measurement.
{"formula": "ZrRuIrIn", "space_group": "F-43m", "property": "Mössbauer parameters", "of": {"nucleus": "99Ru"}, "method": {"name": "r²SCAN", "program": "dft", "known_error": "In our tests its isomer shifts missed 11 measured ones by 0.06 mm/s on average, of a range of 1.9."}, "notes": ["The parameters are for atoms at rest. Velocities are for the γ ray of 89.4 keV.", "The isomer shift is against Ru metal, from the density at the nucleus by a straight line that is fitted to the measured shifts of 11 sites. Four of those are complex ions, which we calculated in salts of our own choice.", "The values leave out spin–orbit coupling."], "values": {"sites": {"Ru": {"isomer_shift_mm_per_s": -0.58, "quadrupole_coupling_mm_per_s": 0}}}, "structure": {"cell": {"a": 6.465}, "sites": [["Zr", "4a", 0, 0, 0], ["Ru", "4c", 0.25, 0.25, 0.25], ["Ir", "4d", 0.75, 0.75, 0.75], ["In", "4b", 0.5, 0.5, 0.5]], "relaxed_in": "r²SCAN", "starting_structure": "a calculated one from the Open Quantum Materials Database"}, "ground_state": {"method": "r²SCAN", "program": "dft", "energy_above_hull_meV_per_atom": 0, "magnetic_order": "none"}, "notes_on_the_results": {"notes": ["By Löwdin's projections, Ru's d orbitals hold 7.53 electrons. These counts move charge from anions to cations, so they compare only between sites with like neighbours, and to about 0.03 electron."]}, "run_times": {"this_property": ["r²SCAN single point with electric field gradients, 2 runs (4 atoms): 16 s (18×18×18 k-mesh) and 34 s (25×25×25 k-mesh) on 4 vCPUs (AMD EPYC).", "r²SCAN single point (4 atoms, 15×15×15 k-mesh): 16 s on 4 vCPUs (AMD EPYC).", "Together these used 4.4 vCPU-minutes."]}}